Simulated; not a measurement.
{"formula": "Ba2InTaS6", "space_group": "P2_1/c", "property": "band gap", "method": {"name": "HSE06, without phonons or spin–orbit coupling, but for the values that name the coupling", "program": "dft", "known_error": "In our tests on 150 semiconductors to which it gave 1 to 4 eV, HSE06 missed the measured gap by 0.3 eV on average, and was up to about 1 eV too narrow in ionic ones."}, "notes": ["HSE06's band edges were sought on its k-mesh, at points where the ground state's bands lie at or near their edges, and where its own levels pointed to a narrower gap. So a place that symmetry doesn't fix is usually taken from those bands, and is only rough.", "The change that spin–orbit coupling makes to the gap is from HSE06 made self-consistent with it.", "Coordinates of k are in the reciprocal axes of the conventional cell."], "structure": {"cell": {"a": 6.936, "b": 7.019, "c": 12.107, "beta": 124.91}, "sites": [["Ba", "4e", 0.2619, 0.0559, 0.749], ["In", "2a", 0, 0, 0], ["Ta", "2d", 0.5, 0, 0.5], ["S", "4e", 0.1921, -0.0018, 0.2591], ["S", "4e", 0.2512, 0.699, 0.0353], ["S", "4e", 0.3359, 0.2128, 0.0335]], "relaxed_in": "r²SCAN+rVV10", "starting_structure": "a calculated one from the Alexandria database"}, "values": {"band_gap_eV": 1.65, "gap_type": "indirect", "valence_top_at": "near k = (0.21, 0, −0.14)", "conduction_bottom_at": "zone-boundary point k = (0.5, 0.5, −0.5)", "least_direct_gap_eV": 1.86, "least_direct_gap_at": "Γ", "band_gap_with_spin_orbit_eV": 1.61, "least_direct_gap_with_spin_orbit_eV": 1.8}, "ground_state": {"method": "r²SCAN+rVV10", "program": "dft", "energy_above_hull_meV_per_atom": 69, "band_gap_eV": 1.23, "band_gap_with_spin_orbit_eV": 1.19, "magnetic_order": "none"}, "run_times": {"this_property": ["HSE06 single point with band energies (20 atoms, 36 k-points, bands at 8 k-points): 30 s on 32 vCPUs (AMD EPYC).", "HSE06 single point with band energies (20 atoms, 8 k-points, bands at 1 k-point): 14 s on 16 vCPUs (AMD EPYC).", "HSE06+SOC single point with band energies (20 atoms, 8 k-points, bands at 1 k-point): 51 s on 32 vCPUs (AMD EPYC).", "Together these used 47 vCPU-minutes."]}}